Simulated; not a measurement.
{"formula": "Pd2MoO6", "space_group": "P4_2/mnm", "property": "magnetic ground state among collinear orders", "method": {"name": "r²SCAN", "program": "dft", "known_error": "On insulators without a U in our tests, it told rightly whether a magnet has a net moment or is an antiferromagnet in 124 of 135, missed measured ordered moments by 0.4 μB on average, and gave an order to 9 of 22 that really have none. Its competing phases and elements may have used any of our builds. Put on one zero, their energies agreed within 0.13 meV per atom in nine of ten, but about one magnetic run in fifty ended in another state."}, "notes": ["The moments are spins alone, and a site's is that within a sphere whose radius is about 0.4 of its atom's shortest bond."], "caution": "Some of these results are doubtful; see the notes after them.", "values": {"magnetic_order": "antiferromagnetic", "kind_of_order_is_decided_in_this_method": true, "net_moment_μB_per_formula_unit": 0.0, "site_moments_μB": {"Pd": [0.36, -0.36]}, "list_of_orders": [{"order": "the ground state's order (spins opposed in all of the Pd–Pd pairs at 3.11 Å)", "energy_meV_per_magnetic_atom": -17.4}, {"order": "no moments", "energy_meV_per_magnetic_atom": 0}]}, "structure": {"cell": {"a": 4.663, "c": 9.233}, "sites": [["Pd", "4e", 0, 0, 0.3331], ["Mo", "2a", 0, 0, 0], ["O", "4f", 0.297, 0.297, 0], ["O", "8j", 0.3114, 0.3114, 0.3407]], "relaxed_in": "r²SCAN", "starting_structure": "a calculated one from the Alexandria database"}, "ground_state": {"method": "r²SCAN", "program": "dft", "energy_above_hull_meV_per_atom": 95}, "notes_on_the_results": {"notes": ["By their coarse meshes of k-points, the list's energies can be several meV off.", "Spins are opposed in all of the Pd–Pd pairs at 3.08 Å and in none at 3.64 Å. The spins form (001) layers 1.5 to 3.1 Å apart, two up and two down.", "This is the lowest state found from ten collinear starts. The list's distances and energies, per Pd, are from rougher runs with fewer k-points, on the structure relaxed from parallel spins. With the two compared states relaxed and with the full k-points, this state lies 18.8 meV per Pd below the state without moments.", "Without a U, the gap in r²SCAN of a compound with moments on an open d shell can be several times too narrow."]}}